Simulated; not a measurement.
{"formula": "Bi2Te3", "space_group": "Fmm2", "property": "orbital make-up of the electronic states", "method": {"name": "r²SCAN+rVV10, with Löwdin's projections of the states", "program": "our DFT code", "known_error": "In our tests on 61 crystals, our DFT code and VASP agreed within 0.05 eV on a centre and 1 point on a share nine times in ten, but another choice of orbitals often changes a share by 10 to 60% of itself, and typically moves a centre by 0.1 eV, or by 0.3 for an early metal's d and 0.7 for a metal's p."}, "notes": ["Our DFT code projects the states on free atoms' orbitals, made orthogonal by Löwdin's method, and our own script averages over energy, so counts and shares are approximate.", "A shell's centre is the mean energy of the middle 80% of its filled states, over all its element's atoms, and its marks are the means around their 10% and 90% points. Its count includes its share of the bonds, so a formally empty shell has one too.", "Energies are from the valence-band top, and states are counted down to −17 eV. A shell may have gaps between its marks, so its centre is a mean and needn't be a level. Weight in a distant band can pull a mark far out, and the centre too.", "The shares of the highest filled and the lowest empty state are means over any states that are degenerate with them. Those within 0.3 eV can differ, since a flatter band nearby can outweigh that state.", "The rest of the states lies in shells that aren't named, such as most elements' outer s, or in no orbital, as between the atoms.", "These states are calculated without spin–orbit coupling, which would split Bi 6p and Te 5p, and could mix or swap the make-up of the band edges.", "The remaining notes are on the crystal's structure and ground state.", "The ground state's two gaps alone don't show whether spin–orbit coupling has inverted the bands.", "Without spin–orbit coupling, the gap in r²SCAN+rVV10 of a compound of Pb, Bi or Po can be far wider than the real one, as it is in PbTe and Bi₂Te₃.", "With spin–orbit coupling a gap in r²SCAN+rVV10 is usually too narrow, unless the bands are inverted, so it needn't be nearer the real one than the gap without."], "caution": "The crystal's structure or ground state is in some doubt; see the notes after the results.", "values": {"filled_shells": {"Bi 6s": {"electrons_per_atom": 2.0, "centre_eV": -10.87, "lower_mark_eV": -12.9, "upper_mark_eV": -4.7}, "Bi 6p": {"electrons_per_atom": 2.6, "centre_eV": null, "lower_mark_eV": null, "upper_mark_eV": -1.9}, "Te 5s": {"electrons_per_atom": 1.9, "centre_eV": -10.75, "lower_mark_eV": -12.6, "upper_mark_eV": -7.7}, "Te 5p": {"electrons_per_atom": 4.3, "centre_eV": -2.26, "lower_mark_eV": -4.9, "upper_mark_eV": -0.7}}, "shares_within_0.3_eV_of_the_valence_band_top_percent": {"Te 5p": 83, "Bi 6s": 9, "Bi 6p": 5, "Te 5s": 1, "the rest": 2}, "shares_within_0.3_eV_of_the_conduction_band_bottom_percent": {"Bi 6p": 59, "Te 5p": 20, "Te 5s": 16, "Bi 6s": 2, "the rest": 4}, "shares_of_the_highest_filled_state_percent": {"Te 5p": 85, "Bi 6s": 12, "the rest": 3}, "shares_of_the_lowest_empty_state_percent": {"Bi 6p": 69, "Te 5s": 21, "Te 5p": 5, "Bi 6s": 1, "the rest": 3}}, "structure": {"cell": {"a": 4.393, "b": 21.723, "c": 7.517}, "sites": [["Bi", "8c", 0, 0.0962, 0], ["Te", "4a", 0, 0, 0.3337], ["Te", "8c", 0, 0.1754, 0.6642]], "relaxed_in": "r²SCAN+rVV10", "starting_structure": "a calculated one from the Alexandria database"}, "ground_state": {"method": "r²SCAN+rVV10", "program": "our DFT code", "energy_above_hull_meV_per_atom": 16, "magnetic_order": "none"}, "notes_on_the_results": {"notes": ["Part of Bi 6p lies far down, among the s bands, which pull its lower mark down to −9.1 eV, and can pull its centre too, which comes out at −3.64 eV, so neither is given as a value.", "The remaining notes are on the crystal's structure and ground state.", "The crystal's relaxation moved far from the starting structure.", "The crystal's relaxation began in space group C2 with 5 atoms in the primitive cell, and ended within 0.03 Å of the higher symmetry of space group Fmm2.", "The crystal lies 16 meV per atom above another structure of this formula, a measured one (COD 9012064) in space group R-3m."]}, "run_times": {"this_property": ["Our DFT code, r²SCAN+rVV10 single point with density of states (5 atoms, 192 k-points, 1,125-point k-mesh for the density of states): 28 s on 16 vCPUs (AMD EPYC)."]}}